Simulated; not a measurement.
{"formula": "C10H14B2Cl4MnN2O4", "space_group": "P-1", "property": "band gap", "method": {"name": "HSE06, without phonons or spin–orbit coupling", "program": "dft", "known_error": "We have no test on such magnets, and in our tests on 44 magnetic insulators of 3d metals HSE06 missed the measured gap by 0.7 eV on average."}, "notes": ["Whether the gap is direct is judged in the zone of the magnetic cell, which is 4 times as large as the crystal's primitive cell and folds its bands.", "Excitations within a partly filled d shell can absorb light far below this gap.", "The remaining notes are on the crystal's structure and ground state.", "r²SCAN+rVV10 can choose the wrong magnetic order, or give one to a crystal that really has none."], "values": {"band_gap_eV": 2.62, "gap_type": "direct", "least_direct_gap_eV": 2.62}, "structure": {"cell": {"a": 3.678, "b": 7.844, "c": 13.992, "alpha": 84.79, "beta": 81.95, "gamma": 79.9}, "sites": [["N", "2i", 0.4796, 0.3816, 0.7826], ["H", "2i", 0.0509, 0.0438, 0.309], ["H", "2i", 0.1118, 0.1102, 0.5451], ["H", "2i", 0.3057, 0.5137, 0.4508], ["H", "2i", 0.325, 0.2258, 0.2009], ["H", "2i", 0.4069, 0.2774, 0.827], ["H", "2i", 0.5075, 0.7559, 0.3369], ["H", "2i", 0.4759, 0.5213, 0.9006], ["Mn", "1a", 0, 0, 0], ["B", "2i", 0.1855, 0.1925, 0.4078], ["C", "2i", 0.303, 0.3469, 0.3361], ["C", "2i", 0.356, 0.499, 0.3738], ["C", "2i", 0.3605, 0.3386, 0.2357], ["C", "2i", 0.4639, 0.6345, 0.3131], ["C", "2i", 0.4725, 0.4767, 0.1774], ["O", "2i", 0.0682, 0.0524, 0.3782], ["O", "2i", 0.2005, 0.2055, 0.5029], ["Cl", "2i", 0.0913, 0.0398, 0.8148], ["Cl", "2i", 0.397, 0.2248, 0.0029]], "relaxed_in": "r²SCAN+rVV10", "starting_structure": "a measured one from the Crystallography Open Database"}, "ground_state": {"method": "r²SCAN+rVV10", "program": "dft", "energy_above_hull_meV_per_atom": 183, "band_gap_eV": 1.28, "magnetic_order": "antiferromagnetic"}, "run_times": {"this_property": ["HSE06 single point with band energies (148 atoms, 4 k-points, bands at 1 k-point, spin-polarised): 2.1 min on 32 vCPUs (AMD EPYC)."]}}